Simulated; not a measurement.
{"formula": "K2SnSi3O9", "space_group": "P6_3/m", "property": "elastic stiffness", "method": {"name": "r²SCAN, from the stresses under strains of about 1% with the atoms relaxed, at 0 K", "program": "dft", "known_error": "In our tests of r²SCAN on semiconductors and insulators without moments, the bulk modulus was typically 6% from the measured one (167 crystals), and the shear modulus 4%, mostly too high (57)."}, "notes": ["The constants are the independent ones, in Voigt's notation, with x along a and y in the plane of a and b.", "The first three moduli are a polycrystal's, as Hill's means of Reuss's and Voigt's bounds, and they give the sound speeds and the Debye temperature. The hydrostatic bulk modulus is a single crystal's, in the limit of zero pressure. The minimum conductivity is Cahill's estimate of what vibrations alone would carry in the same solid fully disordered, at high temperature, and isn't the crystal's.", "An elastically stable crystal can still have unstable vibrations.", "The values leave out spin–orbit coupling.", "The remaining notes are on the crystal's structure and ground state.", "The gap in r²SCAN is typically 20 to 30% too narrow, by our tests."], "structure": {"cell": {"a": 6.871, "c": 10.054}, "sites": [["K", "4f", "1/3", "2/3", 0.0553], ["Sn", "2b", 0, 0, 0], ["Si", "6h", 0.382, 0.1261, 0.25], ["O", "6h", 0.4856, 0.3996, 0.25], ["O", "12i", 0.0155, 0.762, 0.6137]], "relaxed_in": "r²SCAN", "starting_structure": "a measured one from the Crystallography Open Database"}, "values": {"bulk_modulus_GPa": 79.0, "shear_modulus_GPa": 45.1, "young_modulus_GPa": 114, "poisson_ratio": 0.26, "elastically_stable": true, "elastic_constants_GPa": {"C11": 137, "C12": 31.7, "C13": 51.0, "C33": 182, "C44": 35.3}, "density_g_per_cm3": 3.43, "hydrostatic_bulk_modulus_GPa": 77.5, "bulk_modulus_bounds_GPa": [77.5, 80.4], "shear_modulus_bounds_GPa": [44.1, 46.1], "universal_anisotropy_index": 0.27, "bulk_over_shear_modulus": 1.75, "young_moduli_along_x_y_z_GPa": [120, 120, 151], "linear_compressibilities_along_x_y_z_per_TPa": [5.15, 5.15, 2.61], "longitudinal_sound_speed_km_per_s": 6.36, "transverse_sound_speed_km_per_s": 3.62, "mean_sound_speed_km_per_s": 4.03, "debye_temperature_K": 501, "minimum_lattice_thermal_conductivity_W_per_m_K": 1.3}, "ground_state": {"method": "r²SCAN", "program": "dft", "energy_above_hull_meV_per_atom": 0, "magnetic_order": "none"}, "run_times": {"this_property": ["r²SCAN relaxation in a fixed cell for the elastic constants, 5 runs (30 atoms, 75 k-points): from 9 s (2 steps) to 31 s (5 steps) on 16 vCPUs (AMD EPYC), summing to 98 s."]}}